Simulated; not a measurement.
{"formula": "Mg2NiSi", "space_group": "P6_3/mmc", "property": "optical response and colour of a metal", "method": {"name": "r²SCAN", "program": "dft", "known_error": "In our tests on 21 metals, its reflectance near 633 nm missed the measured one by 4 percentage points in the median, but by 19 to 28 in copper, TiN and AuAl₂, and in an earlier test by 38 in VN."}, "notes": ["The spectrum is that of independent particles, without local fields or spin–orbit coupling. The free electrons' damping isn't calculated, but taken as 0.1 eV. The transitions between bands are smeared by 0.1 eV, and their lifetimes, which would smooth peaks and dips, are left out.", "A reflectance is a flat surface's at normal incidence, and the colour is that of its mirror reflection in daylight. They and ε are means over polarisations. The film is free-standing and has that mean ε, and the sunlight is AM1.5G. The sphere is far smaller than the wavelength, and a value for a range is a mean over photon energy. The dip is the lowest clear local minimum from 390 to 750 nm, and its place is only rough.", "The lowest plasmon is taken as the first energy at which ε₁ rises through zero with an ε₂ under 2, or under 5 if that zero is sharp. The strongest peak of energy loss can lie far higher. Over 8 eV ε₁ often grazes zero, so the plasmon can be many eV wide, and another zero could have counted. Its energy hasn't been tested against measurement."], "values": {"unscreened_plasma_energy_of_free_electrons_eV": 4.93, "least_unscreened_plasma_energy_over_polarisations_eV": 3.21, "polarisation_of_plasmon_and_onset": "across c", "lowest_plasmon_eV": 15.55, "interband_onset_eV": null, "reflectance_percent": {"450 nm": 48, "550 nm": 50, "633 nm": 48, "650 nm": 48}, "permittivity_at_633_nm": {"ε1": 7.3, "ε2": 17}, "dip_in_reflectance": {"wavelength_nm": 480, "reflectance_percent": 47}, "interband_ε2": {"0.5 eV": 23, "0.75 eV": 9.9, "1 eV": 8.1, "1.25 eV": 7.1, "1.5 eV": 17, "2 eV": 17, "3 eV": 20, "5 eV": 7.7}, "colour_CIELAB": {"L*": 75, "a*": 0, "b*": 0, "C*": 0}, "sunlight_absorbed_by_an_opaque_piece_percent": 47, "daylight_through_a_10_nm_film_percent": 24, "width_of_hyperbolic_range_eV": 0.23, "absorption_of_a_small_sphere_in_water_um2_per_um3": {"400 to 700 nm": 12, "700 to 1350 nm": 6.0}, "mean_interband_ε2_from_800_to_2500_nm": 11}, "structure": {"cell": {"a": 4.088, "c": 8.63}, "sites": [["Mg", "4f", "1/3", "2/3", 0.5887], ["Ni", "2c", "1/3", "2/3", 0.25], ["Si", "2b", 0, 0, 0.25]], "relaxed_in": "r²SCAN", "starting_structure": "a calculated one from the Alexandria database"}, "ground_state": {"method": "r²SCAN", "program": "dft", "energy_above_hull_meV_per_atom": 65, "magnetic_order": "none"}, "notes_on_the_results": {"notes": ["The free electrons' plasma energy is 4.93 eV (5.6 across c and 3.2 along c). The plasmon is given for light polarised across c, where the crystal conducts best. That polarisation's ε₁ first rises through zero at 1.30 eV, but with an ε₂ of 11 that is too damped to count as a plasmon. The lowest zero that is sharp, or has little loss, is the plasmon at 15.55 eV.", "Up to 8 eV, the mean ε₂ of the transitions between bands has a local peak of 20 at 3.0 eV. For light polarised across c, the ε₂ of the transitions between bands is already over 1 at 0.3 eV, the lowest energy that is looked at, so no onset is given. A clear window, in which it stays under 1 just above the plasmon, is looked for only where the plasmon lies under 5 eV.", "Between 0.5 and 5 eV, a small sphere of it in water absorbs with its most prominent peak at 1.25 eV, where its cross-section for each volume is 8.5 μm² per μm³ and ε is −3.0 + 11i for the polarisation that absorbs most. By 5 eV that cross-section has risen further, to 70. The sphere's plasmon needs ε₁ near −3.5 and a small ε₂.", "From 0.84 eV to 1.07 eV the crystal is hyperbolic: ε₁ is negative for one polarisation and positive for another, and in both larger in size than ε₂. The loss matters least at 0.90 eV, where ε is −25 + 16i across c and 6.2 + 3.6i along c. Its lower end is set by the positive ε₁, and just beyond it ε is 3.7 + 4.1i along c. Its upper end is set by the negative ε₁, and just beyond it ε is −13 + 13i across c."]}, "run_times": {"this_property": ["r²SCAN single point with independent-particle optics (8 atoms, 605 k-points, 93 bands, k·p interpolation between the k-points): 56 s on 4 vCPUs (AMD EPYC)."]}}